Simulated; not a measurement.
{"formula": "Ag3Ge5P6", "space_group": "I-43m", "property": "effective masses", "method": {"name": "r²SCAN without spin–orbit coupling or phonons, as the bare bands' conductivity masses, averaged over each edge's carriers at 300 K", "program": "The DFT code and BoltzTraP2 26.3.1", "known_error": "In our tests against HSE06 with spin–orbit coupling, r²SCAN's mean masses were 8% off for the electrons of 12 semiconductors and 13% off for the holes of nine, which were mostly too light."}, "notes": ["The distance to the next band is the least at one k-point, among the states within 0.1 eV of the edge.", "Coordinates of k are in the reciprocal axes of the conventional cell."], "structure": {"cell": {"a": 10.358}, "sites": [["Ag", "12e", 0.1951, 0, 0], ["Ge", "8c", 0.2123, 0.2123, 0.2123], ["Ge", "12d", 0.25, 0.5, 0], ["P", "24g", 0.1284, 0.1284, 0.6391]], "relaxed_in": "r²SCAN", "starting_structure": "a measured one from the Crystallography Open Database"}, "values": {"electron_mass_mₑ": 0.23, "electron_density_of_states_mass_mₑ": 0.72, "effective_density_of_conduction_states_at_300_K_per_cm3": 1.5e+19, "conduction_bottom_at": "near k = (0.69, 0, 0)", "distance_to_the_next_conduction_band_eV": 0.32, "hole_mass_mₑ": 0.73, "hole_density_of_states_mass_mₑ": 5.8, "effective_density_of_valence_states_at_300_K_per_cm3": 3.5e+20, "valence_top_at": "near k = (0.73, 0.25, 0.18)", "distance_to_the_next_valence_band_eV": 0.53}, "ground_state": {"method": "r²SCAN", "program": "dft", "energy_above_hull_meV_per_atom": 0, "magnetic_order": "none"}, "notes_on_the_results": {"notes": ["The remaining notes are on the crystal's structure and ground state.", "At its size, the gap in r²SCAN is typically 20 to 40% too narrow, by our tests, and can be under half the real one."]}, "run_times": {"this_property": ["r²SCAN single point with band energies, 6 runs (28 atoms, 4×4×4 k-mesh): from 16 s (bands at 10 k-points) to 2.3 min (bands at 320 k-points) on 16 vCPUs, summing to 8.4 min.", "r²SCAN single point with band energies (28 atoms, 4×4×4 k-mesh, bands at 1 k-point): 22 s on 4 vCPUs (AMD EPYC).", "BoltzTraP2, band interpolation and Boltzmann transport (28 atoms, 6 bands, 477 irreducible k-points): 10 s on 4 vCPUs (AMD EPYC).", "Together these used 2.3 vCPU-hours."]}}